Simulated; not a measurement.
{"formula": "BiSbSe3", "space_group": "Pnma", "property": "point defect", "of": {"defect": "Bi on Sb's site"}, "method": {"name": "r²SCAN+rVV10 supercell at one k-point, searched from several starting structures in PBEsol, corrected for its size, and set against HSE06's band edges", "program": "VASP 6.6.1, with our DFT code for the band edges and the permittivity, and pydefect 0.10.1 for the correction", "known_error": "This sort of defect wasn't checked systematically, but donors' levels deeper than 0.1 eV were 0.4 eV from measured ones on average, and anion vacancies' 0.6 eV; formation energies were 0.5 eV off for Schottky and Frenkel pairs, nearly all in halides, and a like calculation of neutral oxygen vacancies was 0.8 eV off."}, "notes": ["Charges from +2 to −2 were calculated, in a supercell of 60 atoms whose images lie 11.6 Å apart. There, at one mean-value k-point, away from Γ, VASP relaxed 16 defect structures with PBEsol, and then, with r²SCAN+rVV10, the best at each charge that the defect held. A relaxation stops, often at its first step in the second functional, once it is predicted to gain under 4 meV more in the first or 8 meV in the second, and that gain is counted. One that runs out of steps may have up to 50 meV left. The size correction (after Kumagai and Oba) uses a static permittivity of 16 to 128 by axis.", "An electron that might trap itself beside it wasn't sought. Only the nearest neighbours are listed, so longer bonds may be left out.", "The remaining notes are on the crystal's structure and ground state.", "The ground state's band edges weren't searched for again with spin–orbit coupling, so its gap with that may be too wide. The ground state's two gaps alone don't show whether spin–orbit coupling has inverted the bands.", "Without spin–orbit coupling, the gap in r²SCAN+rVV10 of a compound of Pb, Bi or Po can be far wider than the real one, as it is in PbTe and Bi₂Te₃.", "With spin–orbit coupling a gap in r²SCAN+rVV10 is usually too narrow, unless the bands are inverted, so it needn't be nearer the real one than the gap without."], "structure": {"cell": {"a": 11.902, "b": 4.065, "c": 11.578}, "sites": [["Bi", "4c", 0.0098, 0.25, 0.1671], ["Sb", "4c", 0.3517, 0.25, 0.9546], ["Se", "4c", 0.0543, 0.25, 0.6293], ["Se", "4c", 0.2105, 0.25, 0.3049], ["Se", "4c", 0.3728, 0.25, 0.5556]], "relaxed_in": "r²SCAN+rVV10", "starting_structure": "a calculated one from the Materials Project"}, "values": {"host_band_gap_eV": 1.34, "stable_charges": [0], "transition_levels": [], "formation_energy_with_fermi_level_at_valence_band_top_eV": {"+2": 0.07, "0": 0.01}, "formation_energy_with_fermi_level_in_mid_gap_eV": 0.01, "growth_for_these_energies": {"favours_the_defect": "most", "chemical_potentials_from_elements_at_0_K_eV": {"Bi": -1.1, "Sb": -0.72}, "in_equilibrium_with": ["the phases into which the crystal would decompose, in its place", "solid Bi₂Se₃ from the Materials Project", "solid Sb₂Se₃ from the Materials Project"]}}, "ground_state": {"method": "r²SCAN+rVV10", "program": "our DFT code", "energy_above_hull_meV_per_atom": 5, "magnetic_order": "none"}, "notes_on_the_results": {"notes": ["Aligned by the mean electrostatic potential, HSE06's valence-band top lies 0.18 eV below r²SCAN+rVV10's, and its conduction-band bottom 0.10 eV above r²SCAN+rVV10's, whose gap is 1.06 eV with the supercell's settings. These values leave out spin–orbit coupling, which narrows the ground state's gap by 0.29 eV. Unless it is said below, a deep level stays put while those edges move, so its depth changes by that edge's shift.", "The defect is neutral at every Fermi level, with no level in the gap. No positive state was found to be stable in the gap (though the crossing (+2/0) lies only 0.03 eV inside the valence band).", "At a charge of 0, it has 5 Se at 2.72 to 3.10 Å, where Sb had 5 Se at 2.60 to 3.08 Å.", "At a charge of +2 it or the atoms near it can rearrange, but the best such structure that was found misses being stable by 0.06 eV where it comes nearest: it has 7 Se at 2.83 to 3.28 Å, where Sb had 5 Se at 2.60 to 3.08 Å, and lies 0.8 Å off the site, and 2 Se atoms have moved 0.7 to 0.8 Å towards the defect's site, and two Se have formed a bond of 2.41 Å.", "These energies put the crystal 5 meV per atom above its competing phases of other formulas, which is within the functional's error, so it is taken as level with them, which narrows the chemical potentials' range or fixes them."]}, "run_times": {"this_property": ["Our DFT code, r²SCAN single point (20 atoms, 20 k-points): 20 s on 4 vCPUs (Intel Xeon 6975P-C).", "Our DFT code, r²SCAN single point (20 atoms, 84 k-points): 15 s on 16 vCPUs (AMD EPYC).", "Our DFT code, r²SCAN single point with band energies, 3 runs (20 atoms, 20 k-points): from 13 s (bands at 22 k-points) to 21 s (bands at 54 k-points) on 16 vCPUs (AMD EPYC), summing to 50 s.", "Our DFT code, r²SCAN single point with band energies, 3 runs (20 atoms): from 18 s (20 k-points, bands at 10 k-points) to 28 s (32 k-points, bands at 4 k-points) on 4 vCPUs, summing to 72 s.", "Our DFT code, HSE06 single point with band energies (20 atoms, 32 k-points, bands at 3 k-points): 4.4 min on 32 vCPUs (AMD EPYC).", "Our DFT code, r²SCAN DFPT Γ-point phonons, permittivity and Born charges with their ground state (20 atoms, 40 k-points, further k-points of its own for the field's response): 49 min on 4 vCPUs (AMD EPYC 7R43).", "pydefect, finite-size charge corrections, 14 runs: 2 to 4 s each on 4 vCPUs, summing to 44 s.", "Its runs, timed or not, include those on the perfect crystal, and any on an element, but not those behind its hull of competing phases."]}}